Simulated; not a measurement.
{"formula": "Pd4SbTe", "space_group": "Cmc2_1", "property": "electric field gradients and quadrupole couplings", "method": {"name": "r²SCAN", "program": "our DFT code", "known_error": "In our tests on 74 crystals, 83 quadrupole couplings of various elements lay typically 10% from the measured ones, and within 25% four times in five, though small ones can be far off."}, "notes": ["The gradients are for atoms at rest. Vzz is the tensor's principal value of largest size. A coupling is the size of eQVzz/h, for the isotope's tabulated quadrupole moment Q (Stone, IAEA, INDC(NDS)-0833, 2021). A site's number counts its element's sites in the structure's order.", "Spin–orbit coupling is left out, which can move the gradients at and beside Sb and Te. In our tests it moved some heavy elements' by next to nothing, and Bi's in Bi₂Se₃ by over half."], "caution": "Some of these results are doubtful; see the notes after them.", "values": {"sites": {"Pd1": {"Vzz_1e21_V_per_m2": -3.67, "asymmetry": 0.35, "isotope": "105Pd", "quadrupole_coupling_size_MHz": 58.6, "highest_NQR_line_MHz": 17.2}, "Pd2": {"Vzz_1e21_V_per_m2": -1.46, "asymmetry": 0.56, "isotope": "105Pd", "quadrupole_coupling_size_MHz": 23.4, "highest_NQR_line_MHz": 6.64}, "Pd3": {"Vzz_1e21_V_per_m2": -2.7, "asymmetry": 0.26, "isotope": "105Pd", "quadrupole_coupling_size_MHz": 43.1, "highest_NQR_line_MHz": 12.8}, "Pd4": {"Vzz_1e21_V_per_m2": 3.51, "asymmetry": 0.95, "isotope": "105Pd", "quadrupole_coupling_size_MHz": 56.0, "highest_NQR_line_MHz": 15.0}, "Sb": {"Vzz_1e21_V_per_m2": 14.6, "asymmetry": 0.14, "Vzz_axis": "at 70° to its shortest bond (to Pd)", "isotope": "121Sb", "quadrupole_coupling_size_MHz": 192, "highest_NQR_line_MHz": 57.3}, "Te": {"Vzz_1e21_V_per_m2": -12.4, "asymmetry": 0.74}}}, "structure": {"cell": {"a": 4.309, "b": 19.52, "c": 5.62}, "sites": [["Pd", "4a", 0, 0.0815, 0], ["Pd", "4a", 0, 0.1899, 0.3583], ["Pd", "4a", 0, 0.2165, 0.8429], ["Pd", "4a", 0, 0.3694, 0.135], ["Sb", "4a", 0, 0.3279, 0.5802], ["Te", "4a", 0, 0.0577, 0.5183]], "relaxed_in": "r²SCAN", "starting_structure": "a calculated one from the Alexandria database"}, "ground_state": {"method": "r²SCAN", "program": "our DFT code", "energy_above_hull_meV_per_atom": 99, "magnetic_order": "none"}, "notes_on_the_results": {"notes": ["Among the atoms of Sb, Vzz lies along 2 different directions.", "By Löwdin's projections, Sb's p orbital along the axis of Vzz holds 1.02 electrons, and the two across it 1.12 each on average. These counts move charge from anions to cations, so they compare only between sites with like neighbours, and to about 0.03 electron. In our tests an imbalance of under 0.2 electron followed the gradient poorly.", "The gradient at Pd1, Pd2, Pd3 and Pd4 is what is left of large parts that cancel. In our repeats of gradients over 0.3 × 10²¹ V/m² that passed our other checks, our DFT code's and VASP's sizes differed by over a quarter at 3 of 36 sites of Pd and 12 of 55 of Pt.", "At Pd1, Pd2, Pd3, Pd4 and Te, a coarser mesh of k-points may change the gradient by up to a quarter, or by 0.04 × 10²¹ V/m² where it is small.", "Where the asymmetry is near 1, Vzz's sign and axis say little."]}, "run_times": {"this_property": ["Our DFT code, r²SCAN single point with electric field gradients, 2 runs (12 atoms): 25 s (400 k-points) and 40 s (900 k-points) on 16 vCPUs (Intel Xeon).", "Our DFT code, r²SCAN single point (12 atoms, 400 k-points): 23 s on 16 vCPUs (AMD EPYC).", "Together these used 23 vCPU-minutes."]}}